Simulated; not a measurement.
{"formula": "K2TeCl6", "space_group": "Fm-3m", "property": "spin–orbit splittings at the band edges", "method": {"name": "r²SCAN with spin–orbit coupling", "program": "dft", "known_error": "In our tests on 11 semiconductors with no atom heavier than tellurium, r²SCAN's split-off energies were typically 5% under the measured ones (in Carrier and Wei, arXiv:cond-mat/0403409), while its gaps are usually too narrow, and its spin splittings have had only one test against measurement (Sakano et al., arXiv:1205.3005)."}, "notes": ["The bands, and so the gap, were made self-consistent with spin–orbit coupling, with no atom moved.", "The crystal has an inversion, which with time reversal keeps every level twofold, so no band's spins are split.", "The remaining notes are on the crystal's structure and ground state.", "A real form can lie above another if it is made at high pressure or temperature. DFT can also misrank two forms, as r²SCAN puts rutile above anatase, and hcp Co above bcc.", "The gap of a halide in r²SCAN+rVV10 is typically 25 to 35% too narrow, by our tests."], "structure": {"cell": {"a": 10.033}, "sites": [["K", "8c", 0.25, 0.25, 0.25], ["Te", "4a", 0, 0, 0], ["Cl", "24e", 0.2528, 0, 0]], "relaxed_in": "r²SCAN+rVV10", "starting_structure": "a calculated one from the Materials Project"}, "values": {"r²SCAN_gap_without_the_coupling_eV": 2.61, "r²SCAN_gap_with_the_coupling_eV": 2.51, "valence_top_at": "W", "conduction_bottom_at": "L", "valence_spin_splitting_meV": 0, "valence_spin_splitting_coefficient_α_eV_Å": 0, "conduction_spin_splitting_meV": 0, "conduction_spin_splitting_coefficient_α_eV_Å": 0}, "ground_state": {"method": "r²SCAN+rVV10", "program": "dft", "energy_above_hull_meV_per_atom": 15, "magnetic_order": "none"}, "notes_on_the_results": {"notes": ["Without the coupling, the conduction edge at L has three levels within 1.20 eV. With it, the second pair of levels there lies 1.15 eV higher than the first, and the third 1.51 eV higher. The closest fit to one threefold level has a split-off energy of 658 meV. That doesn't count as a value, since levels so far apart may be unrelated, and fit by chance.", "Without the coupling, the valence edge isn't a threefold level that lies clear of the other bands, so it gets no split-off energy.", "The remaining notes are on the crystal's structure and ground state.", "The crystal lies 15 meV per atom above another structure of this formula, one built by analogy with a form of K₂TeBr₆, in space group P2_1/c."]}, "run_times": {"this_property": ["r²SCAN single point, 2 runs (9 atoms): 7 s (4×4×4 k-mesh) and 8 s (6×6×6 k-mesh) on 4 vCPUs (AMD EPYC).", "r²SCAN single point with band energies, 2 runs (9 atoms, 4×4×4 k-mesh): 8 s (bands at 21 k-points) and 8 s (bands at 13 k-points) on 4 vCPUs (AMD EPYC).", "r²SCAN+SOC single point with band energies (9 atoms, 4×4×4 k-mesh, with a search for the band edges over many further k-points): 8 s on 16 vCPUs (AMD EPYC).", "Together these used 4.2 vCPU-minutes."]}}